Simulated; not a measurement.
{"formula": "BaV6O11", "space_group": "P6_3mc", "property": "the elastic constants, and the bulk, shear and Young's moduli", "method": {"name": "small strains, starting from the crystal as relaxed in rev-vdW-DF2", "program": "VASP 6.6.1", "run_in": "rev-vdW-DF2", "as_run": ["VASP strained the relaxed crystal, in rev-vdW-DF2."], "in_general": "The cell is strained slightly along each independent direction, its atoms are relaxed, and the elastic constants are read from the stresses, in the ground state's own method and magnetic order. The moduli are Hill's means for a dense polycrystal at 0 K. They say how a perfect crystal gives at first, and nothing of when it yields or breaks. Our DFT code, VASP or ABINIT gives the forces and stresses, and our own scripts fit the constants to them. Outside our DFT code they also relax the atoms, and they correct VASP's stress for its cutoff.", "caveats": ["The ground state's runs didn't search the filling of the open d or f shell, so a state of lower energy, perhaps with a gap, may have been missed."]}, "notes": ["VASP strained the relaxed crystal, in rev-vdW-DF2."], "values": {"bulk_modulus_in_GPa": null, "shear_modulus_in_GPa": null, "Young's_modulus_in_GPa": null}, "structure": {"cell": {"a": 5.715, "c": 13.309}, "sites": [["Ba", "2b", "1/3", "2/3", 0], ["V", "2a", 0, 0, 0.097], ["V", "2a", 0, 0, 0.3927], ["V", "2b", "1/3", "2/3", 0.4667], ["V", "6c", 0.4805, 0.5195, 0.7387], ["O", "2b", "1/3", "2/3", 0.3258], ["O", "2b", "1/3", "2/3", 0.639], ["O", "6c", 0.1537, 0.8463, 0.4919], ["O", "6c", 0.1693, 0.8307, 0.1636], ["O", "6c", 0.17, 0.83, 0.8239]], "relaxed_in": "rev-vdW-DF2", "starting_structure": "a calculated one from the Materials Project"}, "notes_on_the_results": {"notes": ["Stiffness: no result. A strained cell's calculation didn't finish."]}, "run_times": {"this_calculation": ["The learned potential PET-OMat, finite-difference Hessian to precondition DFT's relaxation (36 atoms): 23 s on 4 vCPUs (AMD EPYC).", "VASP, rev-vdW-DF2 relaxation in a fixed cell for the elastic constants, unfinished (36 atoms, 400 k-points, spin-polarised): 10 h on 32 vCPUs (AMD EPYC).", "Together these used 320 vCPU-hours."]}}